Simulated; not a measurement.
{"formula": "RbPaBi2", "space_group": "R-3m", "property": "electric field gradients and quadrupole couplings", "method": {"name": "r²SCAN+rVV10", "program": "dft", "known_error": "In our tests on 74 crystals, 83 quadrupole couplings of various elements lay typically 10% from the measured ones, and within 25% four times in five, though small ones can be far off."}, "notes": ["The gradients are for atoms at rest. Vzz is the tensor's principal value of largest size. A coupling is the size of eQVzz/h, for the isotope's tabulated quadrupole moment Q (Stone, IAEA, INDC(NDS)-0833, 2021, and for Bi arXiv:2503.19488). The gradients are calculated with harder PAW data than usual, which can change the gradients at elements other than Bi by about a tenth.", "Spin–orbit coupling is left out, which can move the gradients at and beside Pa and Bi. In our tests it moved some heavy elements' by next to nothing, and Bi's in Bi₂Se₃ by over half.", "The remaining notes are on the crystal's structure and ground state.", "Few compounds of Pa have been made, so a missing competing phase is likelier than usual.", "The ground state's two gaps alone don't show whether spin–orbit coupling has inverted the bands.", "Without spin–orbit coupling, the gap in r²SCAN+rVV10 of a compound of Pb, Bi or Po can be far wider than the real one, as it is in PbTe and Bi₂Te₃.", "With spin–orbit coupling a gap in r²SCAN+rVV10 is usually too narrow, unless the bands are inverted, so it needn't be nearer the real one than the gap without."], "structure": {"cell": {"a": 4.614, "c": 25.447}, "sites": [["Rb", "3a", 0, 0, 0], ["Pa", "3b", 0, 0, 0.5], ["Bi", "6c", 0, 0, 0.2309]], "relaxed_in": "r²SCAN+rVV10", "starting_structure": "a calculated one from the Alexandria database"}, "values": {"sites": {"Rb": {"Vzz_1e21_V_per_m2": -3.25, "asymmetry": 0.0, "isotope": "87Rb", "quadrupole_coupling_size_MHz": 10.5, "highest_NQR_line_MHz": 5.25}, "Pa": {"Vzz_1e21_V_per_m2": 11.4, "asymmetry": 0.0}, "Bi": {"Vzz_1e21_V_per_m2": 11.4, "asymmetry": 0.0, "Vzz_axis": "along c", "isotope": "209Bi", "quadrupole_coupling_size_MHz": 117, "highest_NQR_line_MHz": 19.4}}}, "ground_state": {"method": "r²SCAN+rVV10", "program": "dft", "energy_above_hull_meV_per_atom": 3, "magnetic_order": "none"}, "notes_on_the_results": {"notes": ["By Löwdin's projections, Bi's p orbital along the axis of Vzz holds 1.25 electrons, and the two across it 1.24 each on average. These counts move charge from anions to cations, so they compare only between sites with like neighbours, and to about 0.03 electron. In our tests an imbalance of under 0.2 electron followed the gradient poorly."]}, "run_times": {"this_property": ["r²SCAN+rVV10 single point with electric field gradients (4 atoms, 256 k-points, 800 eV cutoff): 1.8 min on 4 vCPUs (Intel Xeon).", "r²SCAN+rVV10 single point (4 atoms, 256 k-points): 27 s on 4 vCPUs (Intel Xeon).", "Together these used 8.9 vCPU-minutes."]}}